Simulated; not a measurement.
{"subject": "Diffusion of F along the Σ3 (112)[1-10] symmetric tilt boundary of Cu (fcc)", "series": ["Solutes and the host's own atoms diffusing along the Σ3 (112)[1-10] symmetric tilt boundary of Cu (fcc), in which the moving element changes", "Diffusion of F along grain boundaries of Cu (fcc), in which the boundary changes", "Diffusion of F along the Σ3 (112)[1-10] symmetric tilt boundary of metals, in which the host changes"], "method": "Plane-wave PAW r²SCAN, at a cutoff of 570 eV, with no spin–orbit coupling, zero-point energy, tunnelling or entropy. The periodic cell has 232 sites and one defect, 8.0 Å from its images. Its size is fixed, as are the atoms at its second boundary, 21.3 Å away. The perfect crystal's cell has 108 sites, and meshes that are about as dense. A learned potential proposed the defect's forms and the hops between them, some of several atoms at once, within about 4.5 Å of the boundary. An optimiser of ours then relaxed on r²SCAN's forces the forms that might be lowest, and the forms and saddles of the lowest routes, aiming at 0.03 eV/Å, on 6 k-points and with a Gaussian smearing of 0.25 eV. Those runs had no spin. It passed by those of the host's hops that the potential, corrected by the case's DFT results, put about 0.3 eV or more under their route's top. Hops in which atoms pass from site to site in a ring round the cell were left out. Each relaxed hop was traced from end to end, in steps that move no atom by more than about 1 Å, so a short one may have no points but its ends and its top. No frequencies were calculated. Each energy is a single point on 21 k-points, with a search for lower electronic states, extrapolated from a smearing of 0.15 eV. There the program solves a few k-points and interpolates to the rest, and the search's trials take a coarser mesh. The other methods are such single points on r²SCAN's deciding structures, on 21 k-points, scaled to their own volume of Cu: PBEsol (510 eV, lengths × 0.9964) and RPBE (510 eV, lengths × 1.0269). Lengths, charges and moments are r²SCAN's. A route is a chain of hops that carries F on without end, at least partly along the named direction, and its migration barrier is its highest point over that defect's lowest form. A guest and its vacancy or extra atom travel together, within about half the cell's width, so routes on which they part are left out. Each activation energy counts from the lowest state in its own cell, so where the boundary binds the mover it can have a higher one than the crystal and still carry more. An activation energy adds the cost of forming that defect from the lowest state of F in the same cell, with the host's atoms taken from or given to the perfect crystal.", "known_errors": "In random cases without a gap, a second search, twice as hard and on another potential, changed the easiest direction's value by 0.03 eV on average (2% of the mean value), and by over 0.1 eV in 4 of 32, and the other direction's by 0.02 eV on average (1% of the mean value), and by over 0.1 eV in 3 of 32. In tests, mostly of metals' grain boundaries, a new search in a cell of about twice the area changed the easiest direction's value by 0.15 eV on average (8% of the mean value), and by over 0.1 eV in 7 of 12, and the other direction's by 0.13 eV on average (6% of the mean value), and by over 0.1 eV in 3 of 11. One ordered boundary or interface at 0 K isn't a real one, which is more disordered and has many routes.", "lab_check": "This sort missed its lab check, of activation energies in metals. Differences between guests in one metal were off by 0.41 eV, or 148% of their measured size. Differences between metals' self-diffusion were off by 0.50 eV, or 54% of their measured size. Most guests' measurements are of the triple product, which includes segregation, and were compared with the route's top over the guest in the perfect crystal. The median of three of our higher-energy boundaries stood for a polycrystal. Each was taken in its easiest direction, though a real polycrystal needs the harder ones too.", "clean_boundary": {"method": "r²SCAN", "crystal": "fcc", "sigma": 3, "disorientation_deg": 60.0, "energy_J_m2": 0.657, "excess_volume_A": 0.1, "work_of_separation_J_m2": 2.94, "roomiest_hole_radius_A": 1.91, "roomiest_hole_radius_in_the_bulk_A": 1.79, "repeat_in_coincidence_cells": 1, "found_by": "A search of 1,000 trials on interatomic potentials, ranked by the learned PET-MAD, varied the grains' slide, the boundary's number of atoms and its repeat, at the crystal's composition. r²SCAN relaxed the lowest candidates, and this is the lowest of those that ended soundly, or the simplest that ties with it."}, "doubts": ["Some of these results are doubtful; see the notes after them."], "in_the_perfect_crystal": [{"defect": "F on a site", "searched": {"PET-MAD": {"starts": 5, "forms": 1}, "r²SCAN": {"forms": 1}}, "forms": [{"form": "A", "F": {"neighbours_A": {"Cu": [2.23, 2.36, 2.4, 2.41, 2.45, 2.55, 2.61, 2.7, 2.73, 2.75, 2.78, 2.89]}, "next_atom_beyond_those_A": 3.32, "Voronoi_volume_A3": 11.7, "from_the_nearest_Cu_site_A": 0.36, "Bader_charge_e": -0.75}, "over_the_lowest_form_eV": {"r²SCAN": 0.0}}], "lowest_form_over_the_lowest_state_of_F_here_eV": {"r²SCAN": 0.0, "PBEsol": 0.0, "RPBE": 0.0}}, {"defect": "F in place of Cu, with one Cu vacancy", "searched": {"PET-MAD": {"starts": 20, "forms": 7, "paths": 67}, "r²SCAN": {"forms": 2, "paths": 1, "further_tops_looked_at": 2}}, "forms": [{"form": "A", "F": {"neighbours_A": {"Cu": [2.17, 2.17, 2.18, 2.18]}, "next_atom_beyond_those_A": 2.86, "Voronoi_volume_A3": 13.8, "from_the_nearest_Cu_site_A": 1.26, "Bader_charge_e": -0.76}, "emptiest_Cu_site_before_it_was_emptied": {"neighbours_A": {"Cu": [2.53, 2.53, 2.53, 2.53, 2.53, 2.53, 2.53, 2.53, 2.53, 2.53, 2.53, 2.53]}, "next_atom_beyond_those_A": 3.58, "Voronoi_volume_A3": 11.4}, "nearest_atom_to_that_site_now_A": 1.27, "F_to_that_A": 1.27, "over_the_lowest_form_eV": {"r²SCAN": 0.0}}, {"form": "B", "F": {"neighbours_A": {"Cu": [2.22, 2.24, 2.35, 2.46, 2.48, 2.57, 2.65, 2.69, 2.7]}, "next_atom_beyond_those_A": 2.8, "Voronoi_volume_A3": 11.7, "from_the_nearest_Cu_site_A": 0.42, "Bader_charge_e": -0.76}, "emptiest_Cu_site_before_it_was_emptied": {"neighbours_A": {"Cu": [2.53, 2.53, 2.53, 2.53, 2.53, 2.53, 2.53, 2.53, 2.53, 2.53, 2.53, 2.53]}, "next_atom_beyond_those_A": 3.58, "Voronoi_volume_A3": 11.4}, "nearest_atom_to_that_site_now_A": 2.46, "F_to_that_A": 4.62, "over_the_lowest_form_eV": {"r²SCAN": 0.69}}], "lowest_form_over_the_lowest_state_of_F_here_eV": {"r²SCAN": 0.45, "PBEsol": 0.59, "RPBE": 0.4}, "main_hops": [{"hop": 1, "between_forms": ["A", "B"], "atoms_that_move_A": [["Cu", 2.44], ["F", 1.36]], "F_at_the_top": {"neighbours_A": {"Cu": [2.08, 2.16, 2.25, 2.45, 2.47, 2.63]}, "next_atom_beyond_those_A": 2.83, "Voronoi_volume_A3": 12.4, "Bader_charge_e": -0.76}, "top_over_its_two_ends_eV": {"r²SCAN": [1.04, 0.35]}, "top_over_the_lowest_form_eV": {"r²SCAN": 1.04}}], "lowest_route_in_any_direction": {"hops_in_a_repeat": 6, "repeat_A": 2.53, "highest_hop": 1, "migration_barrier_eV": {"r²SCAN": 1.04, "PBEsol": 1.06, "RPBE": 0.91}}}, {"defect": "F as an interstitial", "searched": {"PET-MAD": {"starts": 23, "forms": 2, "paths": 8}, "r²SCAN": {"forms": 2, "paths": 1}}, "forms": [{"form": "A", "F": {"neighbours_A": {"Cu": [2.05, 2.06, 2.06, 2.06, 2.06, 2.06]}, "next_atom_beyond_those_A": 3.12, "Voronoi_volume_A3": 8.6, "Bader_charge_e": -0.8}, "over_the_lowest_form_eV": {"r²SCAN": 0.0}}, {"form": "B", "F": {"neighbours_A": {"Cu": [1.92, 1.92, 1.93, 1.93]}, "next_atom_beyond_those_A": 2.99, "Voronoi_volume_A3": 9.8, "Bader_charge_e": -0.76}, "over_the_lowest_form_eV": {"r²SCAN": 0.01}}], "lowest_form_over_the_lowest_state_of_F_here_eV": {"r²SCAN": 0.9, "PBEsol": 1.0, "RPBE": 0.87}, "main_hops": [{"hop": 1, "between_forms": ["B", "A"], "atoms_that_move_A": [["F", 1.56]], "F_at_the_top": {"neighbours_A": {"Cu": [1.91, 1.92, 1.92]}, "next_atom_beyond_those_A": 2.33, "Voronoi_volume_A3": 9.3, "Bader_charge_e": -0.78}, "top_over_its_two_ends_eV": {"r²SCAN": [0.2, 0.21]}, "top_over_the_lowest_form_eV": {"r²SCAN": 0.21}}], "lowest_route_in_any_direction": {"hops_in_a_repeat": 2, "repeat_A": 2.53, "highest_hop": 1, "migration_barrier_eV": {"r²SCAN": 0.21, "PBEsol": 0.21, "RPBE": 0.16}}}], "at_the_boundary": [{"defect": "F on a site", "searched": {"PET-MAD": {"starts": 28, "forms": 13}, "r²SCAN": {"forms": 6}}, "forms": [{"form": "A", "F": {"height_A": 0.49, "neighbours_A": {"Cu": [2.15, 2.21, 2.21, 2.34]}, "next_atom_beyond_those_A": 2.61, "Voronoi_volume_A3": 12.0, "from_the_nearest_Cu_site_A": 0.52, "Bader_charge_e": -0.77}, "over_the_lowest_form_eV": {"r²SCAN": 0.0}}, {"form": "B", "F": {"height_A": 0.86, "neighbours_A": {"Cu": [2.21, 2.22, 2.32, 2.33, 2.38]}, "next_atom_beyond_those_A": 2.63, "Voronoi_volume_A3": 11.9, "from_the_nearest_Cu_site_A": 0.47, "Bader_charge_e": -0.76}, "over_the_lowest_form_eV": {"r²SCAN": 0.01}}, {"form": "C", "F": {"height_A": 2.18, "neighbours_A": {"Cu": [2.08, 2.21]}, "next_atom_beyond_those_A": 2.56, "Voronoi_volume_A3": 12.0, "from_the_nearest_Cu_site_A": 0.38, "Bader_charge_e": -0.76}, "over_the_lowest_form_eV": {"r²SCAN": 0.08}}], "lowest_form_over_the_lowest_state_of_F_here_eV": {"r²SCAN": 0.0, "PBEsol": 0.0, "RPBE": 0.0}}, {"defect": "F in place of Cu, with one Cu vacancy", "searched": {"PET-MAD": {"starts": 272, "forms": 236, "paths": 865}, "r²SCAN": {"forms": 23, "paths": 14, "further_tops_looked_at": 13}}, "forms": [{"form": "A", "F": {"height_A": 2.98, "neighbours_A": {"Cu": [2.03, 2.04, 2.06, 2.2]}, "next_atom_beyond_those_A": 2.87, "Voronoi_volume_A3": 12.7, "from_the_nearest_Cu_site_A": 1.25, "Bader_charge_e": -0.77}, "emptiest_Cu_site_before_it_was_emptied": {"height_A": 2.96, "neighbours_A": {"Cu": [2.42, 2.42, 2.43, 2.43, 2.46, 2.46, 2.48, 2.5, 2.5, 2.53, 2.53]}, "next_atom_beyond_those_A": 3.19, "Voronoi_volume_A3": 11.0}, "nearest_atom_to_that_site_now_A": 1.28, "F_to_that_A": 1.28, "over_the_lowest_form_eV": {"r²SCAN": 0.0}}, {"form": "B", "F": {"height_A": 1.18, "neighbours_A": {"Cu": [1.99, 2.04, 2.04]}, "next_atom_beyond_those_A": 2.87, "Voronoi_volume_A3": 13.9, "from_the_nearest_Cu_site_A": 1.25, "Bader_charge_e": -0.76}, "emptiest_Cu_site_before_it_was_emptied": {"height_A": 1.11, "neighbours_A": {"Cu": [2.45, 2.45, 2.47, 2.47, 2.48, 2.51, 2.51, 2.53, 2.53, 2.56, 2.56]}, "next_atom_beyond_those_A": 3.45, "Voronoi_volume_A3": 11.6}, "nearest_atom_to_that_site_now_A": 1.29, "F_to_that_A": 1.29, "over_the_lowest_form_eV": {"r²SCAN": 0.03}}, {"form": "C", "F": {"height_A": 0.02, "neighbours_A": {"Cu": [2.0, 2.04, 2.06]}, "next_atom_beyond_those_A": 2.87, "Voronoi_volume_A3": 14.0, "from_the_nearest_Cu_site_A": 1.39, "Bader_charge_e": -0.76}, "emptiest_Cu_site_before_it_was_emptied": {"height_A": 0.14, "neighbours_A": {"Cu": [2.41, 2.44, 2.49, 2.49, 2.53, 2.53, 2.54, 2.54, 2.55, 2.55, 2.56]}, "next_atom_beyond_those_A": 3.46, "Voronoi_volume_A3": 11.7}, "nearest_atom_to_that_site_now_A": 1.42, "F_to_that_A": 1.42, "host_atoms_well_off_their_sites": 2, "over_the_lowest_form_eV": {"r²SCAN": 0.07}}, {"form": "D", "F": {"height_A": 0.82, "neighbours_A": {"Cu": [2.02, 2.04, 2.07, 2.16]}, "next_atom_beyond_those_A": 2.91, "Voronoi_volume_A3": 12.7, "from_the_nearest_Cu_site_A": 1.26, "Bader_charge_e": -0.77}, "emptiest_Cu_site_before_it_was_emptied": {"height_A": 0.92, "neighbours_A": {"Cu": [2.42, 2.42, 2.45, 2.45, 2.45, 2.45, 2.49, 2.49, 2.52, 2.53, 2.53, 2.93]}, "next_atom_beyond_those_A": 3.57, "Voronoi_volume_A3": 11.0}, "nearest_atom_to_that_site_now_A": 1.28, "F_to_that_A": 1.28, "over_the_lowest_form_eV": {"r²SCAN": 0.08}}, {"form": "E", "F": {"height_A": 0.21, "neighbours_A": {"Cu": [2.09, 2.1, 2.2, 2.28]}, "next_atom_beyond_those_A": 2.79, "Voronoi_volume_A3": 13.4, "from_the_nearest_Cu_site_A": 1.08, "Bader_charge_e": -0.76}, "emptiest_Cu_site_before_it_was_emptied": {"height_A": 0.92, "neighbours_A": {"Cu": [2.42, 2.42, 2.45, 2.45, 2.45, 2.45, 2.49, 2.49, 2.52, 2.53, 2.53, 2.93]}, "next_atom_beyond_those_A": 3.57, "Voronoi_volume_A3": 11.0}, "nearest_atom_to_that_site_now_A": 1.37, "F_to_that_A": 1.37, "over_the_lowest_form_eV": {"r²SCAN": 0.09}}, {"form": "F", "F": {"height_A": 0.18, "neighbours_A": {"Cu": [2.04, 2.17, 2.21, 2.24]}, "next_atom_beyond_those_A": 2.84, "Voronoi_volume_A3": 14.2, "from_the_nearest_Cu_site_A": 1.15, "Bader_charge_e": -0.76}, "emptiest_Cu_site_before_it_was_emptied": {"height_A": 0.87, "neighbours_A": {"Cu": [2.44, 2.45, 2.45, 2.5, 2.5, 2.53, 2.53, 2.56, 2.71, 2.71, 2.79, 2.79]}, "next_atom_beyond_those_A": 3.19, "Voronoi_volume_A3": 12.0}, "nearest_atom_to_that_site_now_A": 1.69, "F_to_that_A": 1.69, "host_atoms_well_off_their_sites": 3, "over_the_lowest_form_eV": {"r²SCAN": 0.38}}, {"form": "G", "F": {"height_A": 0.08, "neighbours_A": {"Cu": [2.05, 2.07, 2.07, 2.2]}, "next_atom_beyond_those_A": 2.85, "Voronoi_volume_A3": 13.6, "from_the_nearest_Cu_site_A": 1.38, "Bader_charge_e": -0.76}, "emptiest_Cu_site_before_it_was_emptied": {"height_A": 0.87, "neighbours_A": {"Cu": [2.44, 2.45, 2.45, 2.5, 2.5, 2.53, 2.53, 2.56, 2.71, 2.71, 2.79, 2.79]}, "next_atom_beyond_those_A": 3.19, "Voronoi_volume_A3": 12.0}, "nearest_atom_to_that_site_now_A": 2.19, "F_to_that_A": 2.19, "over_the_lowest_form_eV": {"r²SCAN": 0.62}}], "lowest_form_over_the_lowest_state_of_F_here_eV": {"r²SCAN": 0.23, "PBEsol": 0.32, "RPBE": 0.21}, "main_hops": [{"hop": 1, "between_forms": ["B", "E"], "atoms_that_move_A": [["Cu", 2.17], ["F", 1.25]], "F_at_the_top": {"height_A": 0.72, "neighbours_A": {"Cu": [2.02, 2.17, 2.19, 2.26, 2.32]}, "next_atom_beyond_those_A": 2.71, "Voronoi_volume_A3": 11.3, "Bader_charge_e": -0.78}, "top_over_its_two_ends_eV": {"r²SCAN": [0.55, 0.49]}, "top_over_the_lowest_form_eV": {"r²SCAN": 0.58}}, {"hop": 2, "between_forms": ["D", "E"], "atoms_that_move_A": [["Cu", 2.37], ["F", 1.2]], "F_at_the_top": {"height_A": 0.4, "neighbours_A": {"Cu": [1.97, 2.06, 2.12]}, "next_atom_beyond_those_A": 2.51, "Voronoi_volume_A3": 11.7, "Bader_charge_e": -0.77}, "top_over_its_two_ends_eV": {"r²SCAN": [0.6, 0.59]}, "top_over_the_lowest_form_eV": {"r²SCAN": 0.67}}, {"hop": 3, "between_forms": ["one that isn't listed", "F"], "atoms_that_move_A": [["Cu", 2.38], ["F", 1.2]], "F_at_the_top": {"height_A": 0.09, "neighbours_A": {"Cu": [1.98, 2.19, 2.23, 2.31]}, "next_atom_beyond_those_A": 2.87, "Voronoi_volume_A3": 13.8, "Bader_charge_e": -0.76}, "top_over_the_lowest_form_eV": {"r²SCAN": 0.92}}, {"hop": 4, "between_forms": ["F", "G"], "atoms_that_move_A": [["F", 2.4], ["Cu", 1.39], ["Cu", 1.29], ["Cu", 1.28], ["Cu", 0.92]], "F_at_the_top": {"height_A": 0.93, "neighbours_A": {"Cu": [2.06, 2.17, 2.18]}, "next_atom_beyond_those_A": 2.62, "Voronoi_volume_A3": 11.9, "Bader_charge_e": -0.76}, "top_over_its_two_ends_eV": {"r²SCAN": [0.58, 0.34]}, "top_over_the_lowest_form_eV": {"r²SCAN": 0.96}}], "lowest_route_along_[1-10]": {"hops_in_a_repeat": 4, "repeat_A": {"[1-10]": 2.53, "[11-1]": 0.0}, "highest_hop": 2, "migration_barrier_eV": {"r²SCAN": 0.67, "PBEsol": 0.67, "RPBE": 0.58}}, "lowest_route_along_[11-1]": {"highest_hop": 4, "migration_barrier_eV": {"r²SCAN": 0.96, "PBEsol": 1.01, "RPBE": 0.79}}}, {"defect": "F as an interstitial", "searched": {"PET-MAD": {"starts": 97, "forms": 22, "paths": 93}, "r²SCAN": {"forms": 6, "paths": 5, "further_tops_looked_at": 2}}, "forms": [{"form": "A", "F": {"height_A": 0.4, "neighbours_A": {"Cu": [2.01, 2.08, 2.08, 2.1, 2.14]}, "next_atom_beyond_those_A": 2.97, "Voronoi_volume_A3": 10.4, "Bader_charge_e": -0.77}, "host_atoms_well_off_their_sites": 1, "over_the_lowest_form_eV": {"r²SCAN": 0.0}}, {"form": "B", "F": {"height_A": 1.62, "neighbours_A": {"Cu": [2.07, 2.08, 2.09, 2.1, 2.28]}, "next_atom_beyond_those_A": 2.87, "Voronoi_volume_A3": 10.9, "Bader_charge_e": -0.78}, "over_the_lowest_form_eV": {"r²SCAN": 0.05}}, {"form": "C", "F": {"height_A": 0.02, "neighbours_A": {"Cu": [2.0, 2.12, 2.12, 2.16, 2.17]}, "next_atom_beyond_those_A": 2.62, "Voronoi_volume_A3": 10.0, "Bader_charge_e": -0.78}, "over_the_lowest_form_eV": {"r²SCAN": 0.14}}, {"form": "D", "F": {"height_A": 1.35, "neighbours_A": {"Cu": [2.0, 2.02, 2.02, 2.03, 2.03]}, "next_atom_beyond_those_A": 2.83, "Voronoi_volume_A3": 9.4, "Bader_charge_e": -0.78}, "over_the_lowest_form_eV": {"r²SCAN": 0.72}}, {"form": "E", "F": {"height_A": 0.07, "neighbours_A": {"Cu": [2.09, 2.09, 2.16, 2.22, 2.22]}, "next_atom_beyond_those_A": 2.67, "Voronoi_volume_A3": 10.5, "Bader_charge_e": -0.78}, "host_atoms_well_off_their_sites": 1, "over_the_lowest_form_eV": {"r²SCAN": 0.77}}], "lowest_form_over_the_lowest_state_of_F_here_eV": {"r²SCAN": 0.01, "PBEsol": 0.06, "RPBE": 0.08}, "main_hops": [{"hop": 1, "between_forms": ["A", "C"], "atoms_that_move_A": [["F", 1.36]], "F_at_the_top": {"height_A": 0.1, "neighbours_A": {"Cu": [1.99, 2.0, 2.08]}, "next_atom_beyond_those_A": 2.34, "Voronoi_volume_A3": 10.2, "Bader_charge_e": -0.77}, "top_over_its_two_ends_eV": {"r²SCAN": [0.17, 0.04]}, "top_over_the_lowest_form_eV": {"r²SCAN": 0.17}}, {"hop": 2, "between_forms": ["C", "B"], "atoms_that_move_A": [["F", 1.76], ["Cu", 1.16], ["Cu", 1.15]], "F_at_the_top": {"height_A": 0.63, "neighbours_A": {"Cu": [1.92, 1.94, 2.1]}, "next_atom_beyond_those_A": 2.59, "Voronoi_volume_A3": 11.1, "Bader_charge_e": -0.76}, "top_over_its_two_ends_eV": {"r²SCAN": [0.56, 0.65]}, "top_over_the_lowest_form_eV": {"r²SCAN": 0.7}}, {"hop": 3, "between_forms": ["D", "E"], "atoms_that_move_A": [["F", 1.65], ["Cu", 0.83]], "F_at_the_top": {"height_A": 0.39, "neighbours_A": {"Cu": [2.05, 2.1, 2.15, 2.16, 2.28]}, "next_atom_beyond_those_A": 2.56, "Voronoi_volume_A3": 10.2, "Bader_charge_e": -0.78}, "top_over_its_two_ends_eV": {"r²SCAN": [0.08, 0.03]}, "top_over_the_lowest_form_eV": {"r²SCAN": 0.8}}, {"hop": 4, "between_forms": ["D", "C"], "atoms_that_move_A": [["F", 2.2]], "F_at_the_top": {"height_A": 0.85, "neighbours_A": {"Cu": [1.9, 1.92, 1.92]}, "next_atom_beyond_those_A": 2.4, "Voronoi_volume_A3": 10.4, "Bader_charge_e": -0.77}, "top_over_its_two_ends_eV": {"r²SCAN": [0.16, 0.74]}, "top_over_the_lowest_form_eV": {"r²SCAN": 0.88}}, {"hop": 5, "between_forms": ["E", "B"], "atoms_that_move_A": [["F", 3.24], ["Cu", 1.16]], "F_at_the_top": {"height_A": 0.09, "neighbours_A": {"Cu": [1.92, 1.94, 1.94, 2.04]}, "next_atom_beyond_those_A": 2.83, "Voronoi_volume_A3": 10.3, "Bader_charge_e": -0.78}, "top_over_its_two_ends_eV": {"r²SCAN": [0.24, 0.96]}, "top_over_the_lowest_form_eV": {"r²SCAN": 1.01}}], "lowest_route_along_[1-10]": {"hops_in_a_repeat": 2, "repeat_A": {"[1-10]": 2.53, "[11-1]": 0.0}, "highest_hop": 1, "migration_barrier_eV": {"r²SCAN": 0.17, "PBEsol": 0.16, "RPBE": 0.12}}, "lowest_route_along_[11-1]": {"hops_in_a_repeat": 4, "repeat_A": {"[1-10]": 0.0, "[11-1]": 6.19}, "highest_hop": 5}}], "result": {"in the perfect crystal": {"carried_in_r²SCAN_by": "F as an interstitial", "activation_energy_eV": {"r²SCAN": 1.11, "PBEsol": 1.21, "RPBE": 1.04}}, "along [1-10]": {"carried_in_r²SCAN_by": "F as an interstitial", "activation_energy_eV": {"r²SCAN": 0.19, "PBEsol": 0.21, "RPBE": 0.2}}, "along [11-1]": {"carried_in_r²SCAN_by": "F as an interstitial"}, "segregation_energy_eV_negative_if_bound": {"r²SCAN": -0.46, "PBEsol": -0.4, "RPBE": -0.38}, "easiest_top_over_the_lowest_state_in_the_perfect_crystal_eV": {"r²SCAN": -0.27, "PBEsol": -0.19, "RPBE": -0.18}, "easiest_direction_less_the_perfect_crystal_eV": {"r²SCAN": -0.92, "PBEsol": -1.0, "RPBE": -0.84}, "with_the_segregation_energy_counted": {"about": "That difference plus the segregation energy is the change in the activation energy of the flux of F, while it's dilute and in equilibrium with the perfect crystal. A strongly bound one soon fills its sites, and then gains less.", "easiest_direction_less_the_perfect_crystal_eV": {"r²SCAN": -1.38, "PBEsol": -1.4, "RPBE": -1.22}, "agreement": "The methods agree on the sign. In r²SCAN, PBEsol and RPBE that flux has a lower activation energy along the boundary. They span 0.18 eV, or 13% of the largest."}, "log10_rates": {"about": "The common logarithm of (kT/h) exp(−E/kT), per second, with that activation energy as E. The prefactor is assumed, and entropies and correlation are left out, so it may be off by a few powers of ten.", "at_100_C": {"easiest direction": {"r²SCAN": 10.3, "PBEsol": 10.1, "RPBE": 10.2, "spread": 0.2}, "perfect crystal": {"r²SCAN": -2.1, "PBEsol": -3.5, "RPBE": -1.2, "spread": 2.3}}, "at_400_C": {"easiest direction": {"r²SCAN": 11.7, "PBEsol": 11.6, "RPBE": 11.6, "spread": 0.1}, "perfect crystal": {"r²SCAN": 4.8, "PBEsol": 4.1, "RPBE": 5.4, "spread": 1.3}}}}, "structures": {"of": "F as an interstitial, at the boundary, relaxed in r²SCAN", "cell_A": [[5.0567, 6.1932, 0.0], [-5.0567, 6.1932, 0.0], [0.0, 0.0, 42.5377]], "boundary_at_z_A": 21.27, "symbols": "Cu Cu Cu Cu Cu Cu Cu Cu Cu Cu Cu Cu Cu Cu Cu Cu Cu Cu Cu Cu Cu Cu Cu Cu Cu Cu Cu Cu Cu Cu Cu Cu Cu Cu Cu Cu Cu Cu Cu Cu Cu Cu Cu Cu Cu Cu Cu Cu Cu Cu Cu Cu Cu Cu Cu Cu Cu Cu Cu Cu Cu Cu Cu Cu Cu Cu Cu Cu Cu Cu Cu Cu Cu Cu Cu Cu Cu Cu Cu Cu Cu Cu Cu Cu Cu Cu Cu Cu Cu Cu Cu Cu Cu Cu Cu Cu Cu Cu Cu Cu Cu Cu Cu Cu Cu Cu Cu Cu Cu Cu Cu Cu Cu Cu Cu Cu Cu Cu Cu Cu Cu Cu Cu Cu Cu Cu Cu Cu Cu Cu Cu Cu Cu Cu Cu Cu Cu Cu Cu Cu Cu Cu Cu Cu Cu Cu Cu Cu Cu Cu Cu Cu Cu Cu Cu Cu Cu Cu Cu Cu Cu Cu Cu Cu Cu Cu Cu Cu Cu Cu Cu Cu Cu Cu Cu Cu Cu Cu Cu Cu Cu Cu Cu Cu Cu Cu Cu Cu Cu Cu Cu Cu Cu Cu Cu Cu Cu Cu Cu Cu Cu Cu Cu Cu Cu Cu Cu Cu Cu Cu Cu Cu Cu Cu Cu Cu Cu Cu Cu Cu Cu Cu Cu Cu Cu Cu Cu Cu Cu Cu Cu Cu F", "lowest_form_A": [[-1.26, 10.34, 0.87], [-2.53, 6.25, 0.92], [-2.53, 9.82, 40.98], [-1.26, 11.95, 41.42], [-1.26, 8.12, 42.4], [1.26, 4.15, 0.87], [0.0, 0.06, 0.92], [0.0, 3.63, 40.98], [1.26, 5.76, 41.42], [1.26, 1.93, 42.4], [1.26, 10.34, 0.87], [0.0, 6.25, 0.92], [0.0, 9.82, 40.98], [1.26, 11.95, 41.42], [1.26, 8.12, 42.4], [3.79, 10.34, 0.87], [2.53, 6.25, 0.92], [2.53, 9.82, 40.98], [3.79, 11.95, 41.42], [3.79, 8.12, 42.4], [-2.53, 8.51, 2.02], [-1.26, 6.56, 2.94], [-2.53, 10.67, 3.23], [-1.26, 8.7, 4.19], [-2.53, 6.63, 5.01], [-1.26, 10.76, 5.54], [-2.53, 8.72, 6.37], [-1.26, 6.64, 7.13], [-2.53, 10.78, 7.77], [-1.26, 8.72, 8.55], [-2.53, 6.64, 9.28], [-1.27, 10.77, 9.98], [-2.53, 8.71, 10.73], [-1.26, 6.64, 11.45], [-2.53, 10.77, 12.17], [-1.26, 8.7, 12.9], [-2.53, 6.64, 13.63], [-1.27, 10.76, 14.34], [-2.52, 8.7, 15.09], [-1.26, 6.63, 15.8], [-2.52, 10.76, 16.53], [-1.24, 8.7, 17.27], [-2.53, 6.62, 17.96], [-1.24, 10.76, 18.71], [-2.41, 8.73, 19.37], [-1.27, 6.59, 20.14], [-1.26, 10.25, 21.13], [-1.26, 8.07, 22.46], [-2.52, 12.19, 22.12], [-2.52, 10.05, 23.37], [-1.26, 12.1, 24.2], [-2.5, 7.97, 24.85], [-1.25, 10.01, 25.57], [-2.53, 12.07, 26.32], [-1.25, 7.93, 27.0], [-2.53, 9.98, 27.74], [-1.27, 12.04, 28.49], [-2.53, 7.91, 29.19], [-1.27, 9.96, 29.93], [-2.53, 12.02, 30.65], [-1.26, 7.88, 31.37], [-2.53, 9.94, 32.1], [-1.27, 12.0, 32.83], [-2.53, 7.86, 33.54], [-1.27, 9.92, 34.29], [-2.53, 11.98, 35.0], [-1.26, 7.84, 35.71], [-2.53, 9.9, 36.48], [-1.26, 11.95, 37.17], [-2.53, 7.83, 37.87], [-1.26, 9.88, 38.7], [-2.53, 11.93, 39.32], [-1.26, 7.8, 40.02], [0.0, 2.32, 2.02], [1.27, 0.37, 2.94], [0.0, 4.47, 3.23], [1.27, 2.5, 4.19], [0.0, 0.44, 5.01], [1.27, 4.57, 5.54], [0.0, 2.53, 6.37], [1.26, 0.45, 7.13], [0.0, 4.58, 7.77], [1.26, 2.52, 8.55], [0.0, 0.45, 9.28], [1.26, 4.58, 9.98], [0.0, 2.52, 10.73], [1.26, 0.45, 11.46], [0.0, 4.57, 12.17], [1.26, 2.51, 12.91], [-0.0, 0.44, 13.63], [1.26, 4.57, 14.36], [-0.01, 2.5, 15.09], [1.26, 0.44, 15.79], [-0.01, 4.57, 16.53], [1.26, 2.5, 17.26], [-0.0, 0.43, 17.96], [1.26, 4.57, 18.69], [-0.13, 2.54, 19.38], [1.26, 0.15, 20.06], [1.26, 4.22, 21.12], [1.26, 1.78, 22.85], [-0.02, 6.0, 22.12], [-0.02, 3.85, 23.37], [1.26, 5.89, 24.19], [-0.05, 1.78, 24.85], [1.26, 3.81, 25.56], [-0.01, 5.87, 26.32], [1.26, 1.74, 27.02], [-0.01, 3.79, 27.74], [1.26, 5.85, 28.47], [-0.01, 1.72, 29.19], [1.26, 3.77, 29.92], [0.0, 5.83, 30.65], [1.26, 1.69, 31.36], [-0.0, 3.75, 32.1], [1.26, 5.8, 32.83], [-0.0, 1.67, 33.54], [1.26, 3.73, 34.29], [-0.0, 5.78, 35.0], [1.26, 1.65, 35.71], [0.0, 3.71, 36.48], [1.26, 5.76, 37.17], [0.0, 1.63, 37.87], [1.26, 3.68, 38.7], [0.0, 5.73, 39.32], [1.26, 1.61, 40.02], [0.0, 8.51, 2.02], [1.27, 6.56, 2.94], [0.0, 10.67, 3.23], [1.27, 8.7, 4.19], [0.0, 6.64, 5.01], [1.27, 10.76, 5.54], [0.0, 8.72, 6.37], [1.27, 6.64, 7.13], [0.0, 10.78, 7.77], [1.26, 8.72, 8.54], [0.0, 6.64, 9.28], [1.26, 10.77, 9.98], [0.0, 8.71, 10.72], [1.26, 6.64, 11.45], [-0.0, 10.77, 12.16], [1.26, 8.7, 12.9], [0.0, 6.63, 13.63], [1.26, 10.76, 14.33], [0.0, 8.69, 15.09], [1.26, 6.63, 15.82], [0.0, 10.76, 16.51], [1.26, 8.67, 17.3], [-0.01, 6.64, 17.99], [1.26, 10.66, 18.66], [0.02, 8.67, 19.62], [1.26, 6.57, 20.14], [1.26, 10.26, 21.12], [1.26, 8.1, 22.31], [-0.01, 12.14, 22.12], [0.0, 10.03, 23.36], [1.26, 12.08, 24.23], [0.01, 7.96, 24.73], [1.26, 9.99, 25.56], [-0.01, 12.06, 26.35], [1.26, 7.93, 26.98], [0.0, 9.98, 27.76], [1.26, 12.04, 28.5], [0.0, 7.91, 29.19], [1.26, 9.96, 29.93], [-0.0, 12.02, 30.66], [1.26, 7.88, 31.37], [-0.0, 9.94, 32.11], [1.26, 12.0, 32.83], [-0.0, 7.86, 33.54], [1.26, 9.92, 34.29], [-0.0, 11.98, 35.0], [1.26, 7.84, 35.71], [-0.0, 9.9, 36.48], [1.26, 11.95, 37.17], [0.0, 7.83, 37.87], [1.26, 9.88, 38.7], [0.0, 11.93, 39.32], [1.26, 7.81, 40.02], [2.53, 8.51, 2.02], [3.79, 6.56, 2.94], [2.53, 10.67, 3.23], [3.8, 8.7, 4.19], [2.53, 6.64, 5.01], [3.79, 10.76, 5.54], [2.53, 8.72, 6.37], [3.79, 6.64, 7.13], [2.53, 10.78, 7.77], [3.79, 8.72, 8.55], [2.53, 6.64, 9.28], [3.79, 10.77, 9.98], [2.53, 8.71, 10.72], [3.79, 6.64, 11.45], [2.53, 10.77, 12.16], [3.79, 8.7, 12.9], [2.52, 6.63, 13.63], [3.79, 10.76, 14.34], [2.52, 8.69, 15.09], [3.78, 6.63, 15.8], [2.52, 10.76, 16.51], [3.76, 8.7, 17.27], [2.53, 6.64, 17.99], [3.76, 10.76, 18.71], [2.5, 8.67, 19.62], [3.79, 6.59, 20.14], [3.77, 10.25, 21.13], [3.77, 8.07, 22.46], [2.52, 12.14, 22.12], [2.51, 10.03, 23.36], [3.78, 12.1, 24.2], [2.5, 7.96, 24.73], [3.77, 10.01, 25.57], [2.52, 12.06, 26.35], [3.77, 7.93, 27.0], [2.52, 9.98, 27.76], [3.79, 12.04, 28.49], [2.52, 7.91, 29.19], [3.79, 9.96, 29.92], [2.53, 12.02, 30.66], [3.79, 7.88, 31.37], [2.53, 9.94, 32.11], [3.79, 12.0, 32.83], [2.53, 7.86, 33.54], [3.79, 9.92, 34.29], [2.53, 11.98, 35.0], [3.79, 7.84, 35.71], [2.53, 9.9, 36.48], [3.79, 11.95, 37.17], [2.53, 7.83, 37.87], [3.79, 9.88, 38.7], [2.53, 11.93, 39.32], [3.79, 7.8, 40.02], [1.27, 2.13, 20.87]], "top_of_the_easiest_route_A": [[-1.26, 10.34, 0.87], [-2.53, 6.25, 0.92], [-2.53, 9.82, 40.98], [-1.26, 11.95, 41.42], [-1.26, 8.12, 42.4], [1.26, 4.15, 0.87], [0.0, 0.06, 0.92], [0.0, 3.63, 40.98], [1.26, 5.76, 41.42], [1.26, 1.93, 42.4], [1.26, 10.34, 0.87], [0.0, 6.25, 0.92], [0.0, 9.82, 40.98], [1.26, 11.95, 41.42], [1.26, 8.12, 42.4], [3.79, 10.34, 0.87], [2.53, 6.25, 0.92], [2.53, 9.82, 40.98], [3.79, 11.95, 41.42], [3.79, 8.12, 42.4], [-2.53, 8.51, 2.02], [-1.26, 6.56, 2.94], [-2.52, 10.67, 3.24], [-1.26, 8.69, 4.19], [-2.52, 6.63, 5.01], [-1.26, 10.76, 5.54], [-2.52, 8.72, 6.37], [-1.26, 6.64, 7.13], [-2.52, 10.77, 7.77], [-1.26, 8.71, 8.55], [-2.52, 6.64, 9.28], [-1.26, 10.77, 9.98], [-2.52, 8.7, 10.72], [-1.26, 6.64, 11.45], [-2.52, 10.76, 12.16], [-1.25, 8.7, 12.9], [-2.52, 6.63, 13.62], [-1.26, 10.76, 14.35], [-2.52, 8.69, 15.07], [-1.26, 6.63, 15.79], [-2.52, 10.76, 16.52], [-1.23, 8.7, 17.23], [-2.52, 6.6, 17.94], [-1.24, 10.76, 18.7], [-2.47, 8.69, 19.25], [-1.26, 6.56, 20.1], [-1.22, 10.29, 21.12], [-1.24, 8.05, 22.62], [-2.53, 12.19, 22.11], [-2.54, 10.09, 23.42], [-1.27, 12.13, 24.19], [-2.52, 8.0, 24.87], [-1.26, 10.04, 25.58], [-2.54, 12.1, 26.31], [-1.26, 7.96, 27.02], [-2.54, 10.01, 27.75], [-1.28, 12.06, 28.49], [-2.54, 7.93, 29.2], [-1.28, 9.98, 29.93], [-2.54, 12.04, 30.66], [-1.27, 7.9, 31.37], [-2.54, 9.96, 32.11], [-1.27, 12.01, 32.83], [-2.54, 7.88, 33.54], [-1.27, 9.93, 34.29], [-2.53, 11.99, 35.0], [-1.27, 7.86, 35.71], [-2.53, 9.91, 36.49], [-1.27, 11.96, 37.17], [-2.53, 7.83, 37.87], [-1.27, 9.88, 38.7], [-2.53, 11.93, 39.32], [-1.26, 7.81, 40.02], [0.0, 2.32, 2.02], [1.27, 0.37, 2.94], [0.0, 4.47, 3.24], [1.27, 2.5, 4.19], [0.0, 0.44, 5.01], [1.27, 4.57, 5.54], [0.01, 2.52, 6.37], [1.27, 0.45, 7.13], [0.0, 4.58, 7.77], [1.27, 2.52, 8.55], [0.0, 0.44, 9.28], [1.27, 4.57, 9.98], [0.0, 2.51, 10.72], [1.27, 0.44, 11.45], [0.01, 4.57, 12.16], [1.27, 2.5, 12.9], [0.0, 0.44, 13.62], [1.27, 4.57, 14.35], [-0.01, 2.5, 15.08], [1.27, 0.43, 15.78], [-0.01, 4.57, 16.52], [1.24, 2.5, 17.23], [0.01, 0.44, 17.97], [1.26, 4.56, 18.68], [-0.04, 2.51, 19.48], [1.25, 0.3, 20.07], [1.17, 4.23, 21.1], [1.16, 1.78, 22.86], [-0.04, 6.02, 22.11], [-0.04, 3.88, 23.37], [1.24, 5.93, 24.18], [-0.07, 1.8, 24.87], [1.24, 3.84, 25.57], [-0.02, 5.9, 26.32], [1.25, 1.76, 27.03], [-0.02, 3.81, 27.75], [1.25, 5.87, 28.48], [-0.02, 1.74, 29.2], [1.25, 3.79, 29.92], [-0.01, 5.85, 30.66], [1.25, 1.71, 31.37], [-0.01, 3.76, 32.11], [1.26, 5.82, 32.83], [-0.01, 1.68, 33.54], [1.26, 3.74, 34.29], [-0.0, 5.8, 35.0], [1.26, 1.66, 35.71], [-0.0, 3.72, 36.48], [1.26, 5.77, 37.17], [-0.0, 1.64, 37.87], [1.26, 3.69, 38.7], [-0.0, 5.74, 39.32], [1.26, 1.61, 40.02], [0.0, 8.51, 2.02], [1.27, 6.56, 2.94], [0.0, 10.67, 3.24], [1.27, 8.69, 4.19], [0.0, 6.63, 5.01], [1.27, 10.76, 5.54], [0.0, 8.72, 6.37], [1.27, 6.64, 7.13], [0.0, 10.77, 7.77], [1.27, 8.71, 8.54], [0.01, 6.64, 9.28], [1.27, 10.77, 9.97], [0.01, 8.7, 10.72], [1.27, 6.64, 11.45], [0.0, 10.76, 12.16], [1.27, 8.7, 12.9], [0.01, 6.63, 13.62], [1.27, 10.76, 14.33], [0.02, 8.69, 15.08], [1.27, 6.63, 15.81], [0.02, 10.76, 16.52], [1.28, 8.68, 17.31], [-0.0, 6.64, 17.98], [1.28, 10.7, 18.69], [0.01, 8.68, 19.58], [1.26, 6.59, 20.13], [1.26, 10.28, 21.11], [1.24, 8.11, 22.32], [-0.0, 12.18, 22.1], [-0.01, 10.06, 23.36], [1.25, 12.1, 24.23], [0.01, 7.99, 24.78], [1.25, 10.02, 25.57], [-0.02, 12.09, 26.35], [1.25, 7.96, 26.99], [-0.01, 10.01, 27.76], [1.25, 12.06, 28.5], [-0.01, 7.93, 29.2], [1.25, 9.98, 29.94], [-0.01, 12.04, 30.66], [1.25, 7.9, 31.38], [-0.01, 9.96, 32.11], [1.26, 12.01, 32.83], [-0.01, 7.88, 33.55], [1.26, 9.93, 34.29], [-0.01, 11.99, 35.0], [1.26, 7.86, 35.72], [-0.0, 9.91, 36.49], [1.26, 11.96, 37.17], [-0.0, 7.83, 37.87], [1.26, 9.88, 38.7], [-0.0, 11.93, 39.32], [1.26, 7.81, 40.02], [2.53, 8.51, 2.02], [3.8, 6.56, 2.94], [2.53, 10.67, 3.24], [3.8, 8.69, 4.19], [2.53, 6.63, 5.01], [3.8, 10.76, 5.54], [2.53, 8.72, 6.37], [3.8, 6.64, 7.13], [2.53, 10.77, 7.77], [3.8, 8.71, 8.54], [2.53, 6.64, 9.28], [3.8, 10.77, 9.97], [2.53, 8.7, 10.72], [3.8, 6.64, 11.45], [2.53, 10.76, 12.15], [3.79, 8.7, 12.9], [2.53, 6.63, 13.63], [3.8, 10.76, 14.33], [2.53, 8.69, 15.09], [3.8, 6.63, 15.81], [2.53, 10.75, 16.51], [3.78, 8.69, 17.29], [2.53, 6.63, 17.99], [3.79, 10.73, 18.71], [2.52, 8.68, 19.62], [3.8, 6.6, 20.13], [3.76, 10.26, 21.12], [3.76, 8.1, 22.37], [2.51, 12.15, 22.12], [2.5, 10.04, 23.36], [3.76, 12.13, 24.21], [2.5, 7.99, 24.72], [3.75, 10.04, 25.57], [2.51, 12.09, 26.35], [3.76, 7.96, 27.01], [2.51, 10.01, 27.76], [3.78, 12.07, 28.5], [2.51, 7.93, 29.2], [3.78, 9.98, 29.93], [2.52, 12.04, 30.66], [3.78, 7.9, 31.38], [2.52, 9.96, 32.11], [3.78, 12.01, 32.83], [2.52, 7.88, 33.55], [3.79, 9.93, 34.29], [2.52, 11.99, 35.0], [3.79, 7.86, 35.71], [2.52, 9.91, 36.48], [3.79, 11.96, 37.17], [2.53, 7.83, 37.87], [3.79, 9.88, 38.7], [2.53, 11.93, 39.32], [3.79, 7.81, 40.02], [2.06, 2.35, 21.17]]}, "notes_on_the_results": {"doubts": ["For F in place of Cu, with one Cu vacancy, at the boundary: its highest hop along [11-1] moves 5 atoms at once, by 7.3 Å in all, in a cell only 8.0 Å wide, so its barrier may depend on that width.", "For F as an interstitial, at the boundary: at its highest point along [11-1] the two sides have sheared by 0.7 Å, which one defect couldn't do to a wide boundary, so that barrier may depend on the cell's width."]}, "run_times": ["search for forms and paths on the learned potential PET-MAD, 25 runs (107 to 233 atoms): 2 to 1,429 s each on 8 vCPUs (AMD EPYC, Intel Xeon).", "search for forms and paths on the learned potential PET-MAD, 2 runs (231 to 233 atoms): 3,685 to 11,237 s each on 16 vCPUs (AMD EPYC).", "force constants on the learned potential PET-MAD, from which DFT's optimiser starts, 32 runs (231 to 233 atoms): 78 to 475 s each on 8 vCPUs (AMD EPYC, Intel Xeon).", "r²SCAN relaxations of forms, paths and saddles in the DFT code, 37 runs (231 to 233 atoms): 13 to 225 s each on one H100.", "r²SCAN single point, with a search for lower electronic states, in the DFT code, 32 runs (107 to 233 atoms): 37 to 208 s each on one H100.", "PBEsol stresses of the perfect crystal, for its lattice, in the DFT code (1 atoms): 4 s on 16 vCPUs (AMD EPYC).", "PBEsol single point, with a search for lower electronic states, in the DFT code, 17 runs (107 to 233 atoms): 23 to 81 s each on one H100.", "RPBE stresses of the perfect crystal, for its lattice, in the DFT code (1 atoms): 5 s on 16 vCPUs (AMD EPYC).", "RPBE single point, with a search for lower electronic states, in the DFT code, 17 runs (107 to 233 atoms): 25 to 72 s each on one H100.", "PBEsol single point, with a search for lower electronic states, in the DFT code (232 atoms): 1,065 s on 32 vCPUs (AMD EPYC).", "RPBE single point, with a search for lower electronic states, in the DFT code (232 atoms): 1,194 s on 32 vCPUs (Intel Xeon).", "r²SCAN relaxations of forms, paths and saddles in the DFT code, 7 runs (107 to 109 atoms): 217 to 659 s each on 8 vCPUs (AMD EPYC 9755, Intel Xeon).", "r²SCAN single point, with a search for lower electronic states, in the DFT code (108 atoms): 474 s on 16 vCPUs (AMD EPYC).", "PBEsol single point, with a search for lower electronic states, in the DFT code (108 atoms): 281 s on 16 vCPUs (AMD EPYC).", "RPBE single point, with a search for lower electronic states, in the DFT code (108 atoms): 298 s on 16 vCPUs (AMD EPYC)."]}